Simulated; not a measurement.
{"material": "amorphous Nb₀.₉Ti₀.₁O₂.₄₅ on GaAs", "family": "amorphous insulators on silicon, germanium and other cubic channels", "design": {"channel": "GaAs", "host": "Nb", "guest": "Ti", "share": 0.1, "nitrogen": 0}, "what": "one cell of amorphous Nb₀.₉Ti₀.₁O₂.₄₅", "formula": "Nb26Ti3O71", "method": "Quenched from the melt with the learned potential PET-MAD, which also gave the vibrations, and relaxed with its cell in r²SCAN (our DFT code). The gap with vibrations is from one snapshot, so its difference from the gap at rest is noisy. A gap is at Γ. It passes over one filled level for every 20 anions, and up to as many empty ones that are spread over fewer than ten atoms. The number of empty levels that are passed over is 0 in r²SCAN, 0 in HSE06, and in dielectric-dependent PBE0 0 at rest and 1 in the snapshot. So those four gaps may not all end on the same level. With no empty level passed over in each, and the same filled ones, the gaps would be 3.49, 4.54, 5.40 and 5.17 eV. Our DFT code is version 0.2.0, and VASP is version 6.6.1, in our patched build r10. PET-MAD gives forces in two ways, as the gradient of its energy and by a quicker direct prediction, which needn't agree with it. This cell was quenched with the gradient, and the glasses in the method's own check against measurements with the direct forces. The optical permittivity is from r²SCAN in VASP.", "check_against_measurements": {"summary": "This method failed its check, against internal photoemission from one group on 12 channels and photoemission from seven groups on silicon. Between channels, a change in the insulator's conduction edge over the channel's valence edge was 0.68 eV off (root mean square), where 0.5 was allowed and predicting no change gives 0.70. A change of insulator was 0.69 eV off for electrons, against 0.64, and 0.87 for holes, against 0.92. Without silica, both were about twice as far off as predicting no change. Against internal photoemission, the conduction edges of insulators other than silica lay 0.5 eV too low on silicon, on average, and 0.5 eV too high on germanium. Barriers for holes were 0.7 eV too high on average, and Al₂O₃'s and HfO₂'s on silicon 0.9 to 2.3 eV too high. Nine of the alloy channels weren't compared, SiGe among them. The channel's gap, which the barrier for electrons subtracts, is unchecked, as are the density, the permittivity and the bonds.", "properties": {}}, "caveats": ["By our own rule, a cell is partly crystallised if its cations' strongest Bragg peak is over half a perfect crystal's. Glassy ones have 0.15 to 0.4 of it, and some lie between.", "The hybrid's gaps of these glasses can miss those of real films by about 2 eV either way. Silica's is 9.9 eV against a measured 8.9 (Afanas'ev and Stesmans, 2000)."], "quench_ps": 13.8, "partly_crystallised": false, "density_g_cm3": 3.589, "optical_permittivity_zz": 3.83, "gap_ev": {"r2scan": 3.494, "hse06": 4.538, "dielectric_dependent_pbe0": 5.404, "dielectric_dependent_pbe0_with_vibrations": 5.3}, "cations": {"Nb": {"anions_around": 5.038, "median_bond_angstrom": 1.909}, "Ti": {"anions_around": 5.0, "median_bond_angstrom": 1.876}}, "largest_force_left_ev_angstrom": 0.048, "structure_from_learned_potential": {"lattice_angstrom": [[11.971, 0.0, 0.0], [0.0, 11.971, 0.0], [0.0, 0.0, 11.971]], "sites_fractional": [["O", 0.8757, 0.7782, 0.864], ["Nb", 0.9877, 0.8047, 0.9836], ["Nb", 0.4863, 0.9058, 0.9518], ["O", 0.5773, 0.3889, 0.3945], ["Nb", 0.3051, 0.6833, 0.412], ["O", 0.5525, 0.7228, 0.2271], ["O", 0.5802, 0.0472, 0.9185], ["Nb", 0.4464, 0.3454, 0.7517], ["O", 0.6628, 0.1663, 0.277], ["O", 0.1363, 0.7925, 0.0818], ["Nb", 0.9157, 0.1225, 0.7961], ["O", 0.6105, 0.926, 0.3232], ["O", 0.7205, 0.3647, 0.9121], ["O", 0.9073, 0.0488, 0.6735], ["O", 0.4049, 0.8015, 0.3835], ["Nb", 0.6763, 0.3206, 0.2888], ["O", 0.4388, 0.5209, 0.1892], ["O", 0.0204, 0.4407, 0.8914], ["Nb", 0.0396, 0.8369, 0.4537], ["O", 0.2639, 0.0201, 0.4624], ["O", 0.3098, 0.1549, 0.1584], ["Nb", 0.5712, 0.7871, 0.3734], ["O", 0.9375, 0.9158, 0.0835], ["O", 0.4879, 0.9695, 0.1067], ["O", 0.2611, 0.9372, 0.235], ["O", 0.1329, 0.4627, 0.1376], ["O", 0.6744, 0.3912, 0.1534], ["O", 0.3337, 0.8829, 0.9535], ["O", 0.6484, 0.7236, 0.7609], ["Nb", 0.997, 0.1191, 0.3323], ["O", 0.9864, 0.97, 0.3856], ["O", 0.8695, 0.5142, 0.4568], ["O", 0.5761, 0.8174, 0.5429], ["O", 0.8102, 0.496, 0.7438], ["O", 0.1465, 0.5293, 0.7168], ["O", 0.2968, 0.159, 0.9278], ["Ti", 0.2194, 0.1596, 0.7995], ["O", 0.7137, 0.9829, 0.1364], ["Nb", 0.5691, 0.0445, 0.2149], ["O", 0.143, 0.1423, 0.3046], ["O", 0.1563, 0.6052, 0.9594], ["O", 0.4345, 0.4177, 0.5986], ["O", 0.7804, 0.5895, 0.9271], ["Ti", 0.892, 0.3639, 0.4859], ["Nb", 0.4969, 0.6408, 0.1063], ["O", 0.2928, 0.3572, 0.3022], ["O", 0.2835, 0.7061, 0.802], ["Nb", 0.5343, 0.4942, 0.5058], ["Nb", 0.8381, 0.046, 0.08], ["O", 0.8432, 0.6824, 0.641], ["Nb", 0.7448, 0.4693, 0.0224], ["O", 0.1676, 0.7766, 0.3945], ["O", 0.1037, 0.8737, 0.593], ["Nb", 0.7896, 0.6699, 0.7887], ["O", 0.5466, 0.7765, 0.9963], ["O", 0.3597, 0.4683, 0.8019], ["Nb", 0.7623, 0.3517, 0.7373], ["O", 0.3623, 0.2263, 0.7227], ["O", 0.7374, 0.1839, 0.8035], ["O", 0.605, 0.5578, 0.0372], ["O", 0.1018, 0.8239, 0.8816], ["O", 0.3371, 0.3683, 0.0662], ["Nb", 0.2504, 0.9415, 0.5944], ["Nb", 0.0552, 0.4011, 0.7366], ["O", 0.5004, 0.2781, 0.9004], ["O", 0.4558, 0.6342, 0.667], ["Nb", 0.6385, 0.1882, 0.9292], ["O", 0.4504, 0.078, 0.3121], ["Nb", 0.2877, 0.4575, 0.2005], ["Nb", 0.2961, 0.5887, 0.7128], ["O", 0.605, 0.3517, 0.7156], ["Nb", 0.2309, 0.7519, 0.9719], ["Nb", 0.3841, 0.2244, 0.0444], ["Nb", 0.2902, 0.0617, 0.2956], ["O", 0.4641, 0.6068, 0.4272], ["O", 0.8894, 0.4612, 0.0796], ["O", 0.9642, 0.6634, 0.0467], ["O", 0.7056, 0.7097, 0.3989], ["Nb", 0.5148, 0.7785, 0.677], ["O", 0.3533, 0.6737, 0.0464], ["O", 0.962, 0.2237, 0.4347], ["Ti", 0.8013, 0.6372, 0.4999], ["O", 0.918, 0.1265, 0.1969], ["O", 0.752, 0.1797, 0.0372], ["O", 0.8141, 0.3422, 0.3408], ["O", 0.8669, 0.0338, 0.921], ["Nb", 0.0401, 0.5206, 0.0254], ["O", 0.2624, 0.5936, 0.297], ["O", 0.9183, 0.289, 0.766], ["O", 0.7852, 0.3222, 0.5801], ["O", 0.2674, 0.6255, 0.5523], ["O", 0.5307, 0.1834, 0.0953], ["O", 0.0735, 0.1221, 0.8308], ["O", 0.3612, 0.8401, 0.6119], ["O", 0.2513, 0.0351, 0.7135], ["O", 0.6649, 0.5554, 0.5549], ["O", 0.0053, 0.393, 0.5876], ["O", 0.4976, 0.8866, 0.7885], ["O", 0.164, 0.2985, 0.7476], ["O", 0.929, 0.7381, 0.4514]]}, "structure_after_r2scan": {"lattice_angstrom": [[11.746, -0.081, -0.216], [-0.081, 12.232, 0.137], [-0.216, 0.137, 11.907]], "sites_fractional": [["O", 0.881, 0.7715, 0.8686], ["Nb", 0.993, 0.8009, 0.996], ["Nb", 0.4943, 0.9099, 0.9505], ["O", 0.5758, 0.387, 0.3868], ["Nb", 0.3003, 0.6813, 0.405], ["O", 0.5419, 0.7295, 0.2261], ["O", 0.5775, 0.0545, 0.9194], ["Nb", 0.4403, 0.3503, 0.7498], ["O", 0.6652, 0.1635, 0.282], ["O", 0.1467, 0.7893, 0.0819], ["Nb", 0.9063, 0.1196, 0.7917], ["O", 0.6129, 0.9232, 0.328], ["O", 0.7219, 0.3637, 0.9109], ["O", 0.8849, 0.0507, 0.6692], ["O", 0.4005, 0.8003, 0.3832], ["Nb", 0.6712, 0.3162, 0.2831], ["O", 0.4474, 0.5266, 0.1833], ["O", 0.0145, 0.443, 0.8984], ["Nb", 0.0389, 0.8352, 0.4469], ["O", 0.2687, 0.0186, 0.4674], ["O", 0.302, 0.1607, 0.1618], ["Nb", 0.5687, 0.7851, 0.3757], ["O", 0.9372, 0.9125, 0.0845], ["O", 0.4887, 0.9709, 0.1063], ["O", 0.2329, 0.9531, 0.2403], ["O", 0.1368, 0.4588, 0.1383], ["O", 0.6646, 0.3799, 0.1425], ["O", 0.3389, 0.8807, 0.9445], ["O", 0.6571, 0.7153, 0.7631], ["Nb", 0.9966, 0.1225, 0.339], ["O", 0.9898, 0.9735, 0.3875], ["O", 0.8704, 0.5122, 0.4589], ["O", 0.5817, 0.809, 0.5432], ["O", 0.8282, 0.4889, 0.7397], ["O", 0.1378, 0.53, 0.7165], ["O", 0.2942, 0.1552, 0.927], ["Ti", 0.217, 0.1614, 0.7951], ["O", 0.7172, 0.9854, 0.1413], ["Nb", 0.5705, 0.0412, 0.2197], ["O", 0.1454, 0.1588, 0.3271], ["O", 0.151, 0.6095, 0.9623], ["O", 0.4316, 0.4241, 0.594], ["O", 0.796, 0.5755, 0.9206], ["Ti", 0.8888, 0.3624, 0.4857], ["Nb", 0.5056, 0.6472, 0.1005], ["O", 0.3135, 0.3624, 0.3045], ["O", 0.27, 0.7077, 0.7954], ["Nb", 0.5343, 0.489, 0.4967], ["Nb", 0.8419, 0.0442, 0.0804], ["O", 0.8503, 0.6785, 0.6392], ["Nb", 0.7472, 0.4664, 0.0239], ["O", 0.1614, 0.7709, 0.3844], ["O", 0.1078, 0.8678, 0.5878], ["Nb", 0.8016, 0.6645, 0.7882], ["O", 0.5596, 0.7858, 0.0011], ["O", 0.3558, 0.4699, 0.7968], ["Nb", 0.7616, 0.3532, 0.7361], ["O", 0.3519, 0.2348, 0.7151], ["O", 0.7292, 0.1869, 0.8004], ["O", 0.6235, 0.5695, 0.044], ["O", 0.0994, 0.8238, 0.8818], ["O", 0.3411, 0.3669, 0.0656], ["Nb", 0.2544, 0.9416, 0.5999], ["Nb", 0.0466, 0.4029, 0.7436], ["O", 0.4958, 0.2807, 0.8991], ["O", 0.4518, 0.642, 0.6792], ["Nb", 0.6378, 0.1931, 0.9284], ["O", 0.4492, 0.0716, 0.3116], ["Nb", 0.2986, 0.4572, 0.1974], ["Nb", 0.2886, 0.5923, 0.7099], ["O", 0.6005, 0.3578, 0.7156], ["Nb", 0.2326, 0.7546, 0.9621], ["Nb", 0.3806, 0.2241, 0.0466], ["Nb", 0.2838, 0.0691, 0.3007], ["O", 0.4638, 0.6073, 0.4265], ["O", 0.8893, 0.459, 0.093], ["O", 0.9646, 0.663, 0.0608], ["O", 0.7004, 0.7004, 0.396], ["Nb", 0.5217, 0.7779, 0.6808], ["O", 0.3636, 0.6713, 0.0262], ["O", 0.947, 0.2183, 0.4378], ["Ti", 0.8022, 0.632, 0.4993], ["O", 0.9288, 0.1246, 0.1933], ["O", 0.7548, 0.1779, 0.0381], ["O", 0.8117, 0.3481, 0.3334], ["O", 0.8617, 0.0346, 0.9203], ["Nb", 0.0392, 0.5223, 0.03], ["O", 0.2648, 0.5916, 0.2895], ["O", 0.9148, 0.2847, 0.7692], ["O", 0.7786, 0.3233, 0.5775], ["O", 0.2639, 0.6259, 0.5482], ["O", 0.5276, 0.182, 0.0994], ["O", 0.0693, 0.1179, 0.8173], ["O", 0.3689, 0.8448, 0.6189], ["O", 0.2545, 0.0369, 0.715], ["O", 0.6654, 0.5481, 0.556], ["O", 0.0071, 0.3819, 0.5894], ["O", 0.5152, 0.8856, 0.7909], ["O", 0.1582, 0.3061, 0.7709], ["O", 0.9244, 0.7392, 0.4462]]}, "run_times": ["r²SCAN and HSE06 on the channel's crystal in our DFT code (8 atoms): 46 s on 16 vCPUs (Intel Xeon).", "melt and quench of the insulator on the channel with PET-MAD, 10 runs (231 atoms): 1,111 to 4,476 s each on 16 vCPUs (AMD EPYC).", "r²SCAN relaxation of the stack in our DFT code, 10 runs (231 atoms): 419 to 980 s each on 16 vCPUs (AMD EPYC, Intel Xeon).", "melt, quench and vibrations of the glass with PET-MAD, on its energy's gradient, 6 runs (100 atoms): 3,524 to 3,792 s each on 4 vCPUs (AMD EPYC).", "r²SCAN relaxation of the glass in our DFT code, 6 runs (100 atoms): 214 to 524 s each on 16 vCPUs (AMD EPYC, Intel Xeon).", "levels of the glass in our DFT code, once with HSE06 and twice with dielectric-dependent PBE0, 6 runs (100 atoms): 259 to 1,019 s each on 16 vCPUs (AMD EPYC, Intel Xeon)."]}